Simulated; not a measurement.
{"fragment": "C", "formula": "C", "covered_by": "CO*, 14 in the cell, or 12.5 a nm²", "face": "Mo(110)", "about": "Part of a network of reactions for the thermal atomic layer deposition of Mo on itself. The slab was cut from the crystal at rev-vdW-DF2's lattice (a = 3.149 Å), and is 6.7 Å thick, with its lowest 50% of atoms held. In rev-vdW-DF2's tests of this slab with Cl, CO and an adatom, a finer k-mesh than the energies' moved an energy of adsorption by up to 0.03 eV (1.5%), a wider cell (where the site was the same) by 0.02 eV (0.8%), and more held layers by 0.02 eV (0.9%), where the percentages are of those energies' mean size. ", "method": "Plane-wave PAW DFT in our DFT code. rev-vdW-DF2 made the structures and vibrations, from starts that learned potentials proposed, and r²SCAN+rVV10, optB88-vdW and RPBE are single points on those structures. optB88-vdW is close kin to rev-vdW-DF2, so their agreement shows little. RPBE has no dispersion, so it binds large fragments too weakly, to the slab and to each other. A star marks what is adsorbed. Energies are electronic, with no zero-point energy unless they say so. PET-MAD ran with D3 dispersion. The slab is Mo64, with its lowest 32 atoms held, in a cell of 1.12 nm² by 22.5 Å, with a dipole correction. Its k-mesh is 2×2 shifted for structures and 3×3 for energies, which are extrapolated from a Gaussian smearing of 0.2 eV. Each energy had a search for lower electronic states. rev-vdW-DF2's also tested for a magnet, and the other methods have spin only where it found one. In a bond or a structure the slab's atoms are marked (s) and the layer's (l), and z is from the slab's highest atom under the layer alone. Atoms count as bonded within 1.22 times the sum of their covalent radii plus 0.1 Å, and hollows of different stacking aren't told apart. Wavenumbers are with the slab held still, so by the reduced mass the stretch of a bond to one of its atoms is too low, by up to about half where that atom is much the lighter. The layer is held still too, so the stretch of a heavy atom's bond to one of its light atoms can be several times too low. The layer's copies are spectators, and whatever the equation names is added to them. Every structure has that same count, which stay whole on the slab but are arranged anew, and its energy is taken against the layer alone, as its own search arranged it, which needn't be the lowest way. What is added can squeeze the spectators into the rest of a small cell, which can cost more than on a wide face at this coverage. Only a metal atom that is added, bare or in a complex, may bond to spectators, and not if one of its ligands is their like. Any other bond to one counts as another species, and so as another step. Whether such a layer would form, or last at a process's temperature, isn't tested here.", "the_layer_alone_in_rev-vdW-DF2": {"copies_by_their_bonds": {"C to 1 Mo": 6, "C to 2 Mo": 4, "C to 3 Mo": 4}}, "known_errors": ["Against 9 binding energies of H, O and small molecules on Ru, Rh and Ir, derived from measurements, the mean absolute error was 0.33 eV (29% of the mean size) in rev-vdW-DF2, 0.49 (43%) in r²SCAN+rVV10, 0.33 (29%) in optB88-vdW and 0.29 (25%) in RPBE. In rev-vdW-DF2, all of them were too strong. RPBE's error is mostly that of NH₃ and two alkanes, which it binds too weakly or not at all. In rev-vdW-DF2, 7 differences between them of over 0.2 eV (0.61 on average) were 25% off, and 100% had the right sign. So rev-vdW-DF2 missed our pass mark (0.2 eV and 25%, with differences under 50% off and 85% right in sign). Trends between faces are barely tested. No measured case had a halogen, a precursor or a large ligand, or was on Mo or a compound.", "That check is of clean faces. Among spectators only two values were checked, water's binding among O on Ru and CO's barrier to burning among O on Rh (with 0.44 of a layer, against the measured 0.5), and the mean absolute error was 0.18 eV (20% of the mean size) in rev-vdW-DF2, 0.33 (37%) in r²SCAN+rVV10, 0.18 (21%) in optB88-vdW and 0.27 (30%) in RPBE. These are too few for a pass.", "A lower arrangement may exist. A fragment that is no step's reactant has seldom had such a start.", "Of 161 random states and tops on covered faces, a search twice as long from another seed found one lower by over 0.1 eV for 29 (18%), by 1.12 eV at most, and only a higher one for 25. It found one for 1 of the 2 that had none.", "In 14 random cases with no spin in the narrower cells, VASP's r²SCAN+rVV10 gave the saddles' heights over their two ends within 0.008 eV of this program's on average (1.0% of their mean size), and 0.04 eV at worst."], "search": "The learned potential PET-MAD relaxed 56 starts, and then 32 changes to the lowest. Some were set aside, as a spectator rose out of contact with the slab (12 starts); it bonded to a spectator (3 starts); a spectator broke up (1 start). Another learned potential relaxed the lowest again. DFT relaxed 5 of the proposed structures.", "reaction": "CH4(g) → C* + 2 H2(g)", "its_energy_eV": {"covered": {"rev-vdW-DF2": 1.81, "r²SCAN+rVV10": 1.73, "optB88-vdW": 2.04, "RPBE": 2.56, "range": "0.83 eV, 41% of their mean size (0.31 eV without RPBE)", "signs": "agree"}, "clean": {"rev-vdW-DF2": 0.87, "r²SCAN+rVV10": 0.94, "optB88-vdW": 0.92, "RPBE": 1.28}}, "rise_from_the_clean_face_eV": {"rev-vdW-DF2": 0.94, "r²SCAN+rVV10": 0.79, "optB88-vdW": 1.12, "RPBE": 1.28, "range": "0.49 eV, 47% of their mean size (0.33 eV without RPBE)", "signs": "agree"}, "in_rev-vdW-DF2": {"bonded": "C to 5 Mo", "bonded_on_the_clean_face": "C to 5 Mo", "bonds_to_the_slab_Å": {"C1–Mo(s)": [1.95, 1.96, 2.11, 2.2, 2.31]}, "bader_charge_e": -1.29, "work_function_eV": {"the_layer_alone": 6.69, "with_it": 6.92}, "wavenumbers_cm-1": "313 545 869", "to_the_nearest_spectators_Å": ["C1–C(l) 2.76", "C1–C(l) 2.82", "C1–C(l) 3.43"], "structure_Å": "C1 0.00 0.00 0.07; Mo(s) -0.04 0.03 -2.23; Mo(s) -1.79 1.27 -0.11; Mo(s) -1.16 -1.57 -0.01; Mo(s) 1.08 1.62 0.02; Mo(s) 1.71 -1.20 -0.18; C(l) -1.87 -1.01 1.84; C(l) 0.60 1.98 1.99; C(l) -2.40 1.78 1.76"}, "run_times": ["a search for a fragment's layers with the learned potential PET-MAD (104 atoms): 2,762 s on 16 vCPUs (AMD EPYC).", "anneals by molecular dynamics, and relaxations with a learned potential, and not DFT (92 atoms): 118 s on one shared H100.", "relaxations with a learned potential, and not DFT, 2 runs (92 to 93 atoms): 1 to 2 s each on one shared H100.", "rev-vdW-DF2 relaxation of a slab in our DFT code, 10 runs (92 to 93 atoms): 68 to 234 s each on 16 vCPUs (AMD EPYC, Intel Xeon).", "rev-vdW-DF2 single point on a slab in our DFT code, with a search for lower electronic states, 3 runs (92 to 93 atoms): 21 to 324 s each on 16 vCPUs (AMD EPYC).", "a search for a fragment's poses with the learned potential PET-MAD (65 atoms): 50 s on 16 vCPUs (AMD EPYC).", "a search for a fragment's poses among spectators with the learned potential PET-MAD (93 atoms): 395 s on 16 vCPUs (AMD EPYC).", "r²SCAN+rVV10 single point on a slab in our DFT code, with a search for lower electronic states, 2 runs (92 to 93 atoms): 139 to 337 s each on 16 vCPUs (AMD EPYC, Intel Xeon).", "optB88-vdW single point on a slab in our DFT code, with a search for lower electronic states, 2 runs (92 to 93 atoms): 37 to 59 s each on 16 vCPUs (AMD EPYC).", "RPBE single point on a slab in our DFT code, with a search for lower electronic states, 2 runs (92 to 93 atoms): 37 to 67 s each on 16 vCPUs (AMD EPYC, Intel Xeon).", "rev-vdW-DF2 force constants of an adsorbate by finite differences in our DFT code (93 atoms): 292 s on 16 vCPUs (Intel Xeon)."]}